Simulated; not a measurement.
{"formula": "Nb2Ni3Al", "space_group": "P6_3/mmc", "property": "orbital make-up of the electronic states", "method": {"name": "r²SCAN, with Löwdin's projections of the states", "program": "our DFT code", "known_error": "In our tests on 61 crystals, our DFT code and VASP agreed within 0.05 eV on a centre and 1 point on a share nine times in ten, but another choice of orbitals often changes a share by 10 to 60% of itself, and typically moves a centre by 0.1 eV, or by 0.3 for an early metal's d and 0.7 for a metal's p."}, "notes": ["Our DFT code projects the states on free atoms' orbitals, made orthogonal by Löwdin's method, and our own script averages over energy, so counts and shares are approximate.", "A shell's centre is the mean energy of the middle 80% of its filled states, over all its element's atoms, and its marks are the means around their 10% and 90% points. Its count includes its share of the bonds, so a formally empty shell has one too.", "Energies are from the Fermi level, and states are counted down to −12 eV, or −17 for Nb 4d and Al 3p. A shell may have gaps between its marks, so its centre is a mean and needn't be a level. Weight in a distant band can pull a mark far out, and the centre too.", "Densities of states are of both spins, and are converged to about 5%, except beside narrow peaks and in dips. Those at the Fermi level are averaged over about 0.1 eV, so beside a steep edge they take in its tail.", "The rest of the states lies in shells that aren't named, such as most elements' outer s, or in no orbital, as between the atoms. Most metals' empty p shells aren't projected on, so their neighbours' counts and shares take in part of that weight.", "The remaining notes are on the crystal's structure and ground state.", "r²SCAN can give a metal moments that are too large, or that the real one lacks, and can choose the wrong order."], "values": {"filled_shells": {"Nb 4d": {"electrons_per_atom": 4.3, "centre_eV": -2.28, "lower_mark_eV": -4.9, "upper_mark_eV": -0.3}, "Ni 3d": {"electrons_per_atom": 8.8, "centre_eV": -2.37, "lower_mark_eV": -3.8, "upper_mark_eV": -0.9}, "Al 3p": {"electrons_per_atom": 2.5, "centre_eV": -3.41, "lower_mark_eV": -6.1, "upper_mark_eV": -0.7}}, "states_at_the_fermi_level_per_eV_per_atom": 0.94, "mean_states_per_eV_per_atom_in_ranges_from_the_fermi_level": {"−1.5 to 0 eV": 1.12, "−0.3 to 0 eV": 0.94, "0 to 0.3 eV": 0.76, "0 to 1.5 eV": 0.68}, "shares_at_the_fermi_level_percent": {"Nb 4d": 46, "Ni 3d": 39, "Al 3p": 6, "the rest": 9}, "states_at_the_fermi_level_per_eV_per_atom_of_its_element": {"Nb 4d": 1.31, "Ni 3d": 0.73, "Al 3p": 0.35}}, "structure": {"cell": {"a": 4.891, "c": 7.734}, "sites": [["Nb", "4f", "1/3", "2/3", 0.0658], ["Ni", "6h", 0.8289, 0.6578, 0.25], ["Al", "2a", 0, 0, 0]], "relaxed_in": "r²SCAN", "starting_structure": "a calculated one from the Alexandria database"}, "ground_state": {"method": "r²SCAN", "program": "our DFT code", "energy_above_hull_meV_per_atom": 17, "magnetic_order": "ferromagnetic"}, "notes_on_the_results": {"notes": ["Within 1.5 eV of the Fermi level the density of states, per eV and atom and averaged over about 0.1 eV, is highest (1.65) at −1.15 eV. Within 1.5 eV of the Fermi level it is lowest (0.33) at +1.25 eV."]}, "run_times": {"this_property": ["Our DFT code, r²SCAN single point with density of states (12 atoms, 405 k-points, 2,304-point k-mesh for the density of states, spin-polarised): 34 s on 16 vCPUs (AMD EPYC)."]}}